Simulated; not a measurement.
{"formula": "Sr2B5O9(OH)·H2O", "space_group": "P1", "property": "point defect", "of": {"defect": "Sr vacancy", "site": ["Sr", "1a", 0.0033, 0.813, 0.4759]}, "method": {"name": "r²SCAN supercell at one k-point, searched from several starting structures in PBEsol, corrected for its size, and set against HSE06's band edges", "program": "VASP 6.6.1, with our DFT code for the band edges and the permittivity, and pydefect 0.10.1 for the correction"}, "notes": ["Only the nearest neighbours are listed, so longer bonds may be left out.", "The remaining notes are on the crystal's structure and ground state.", "The gap in r²SCAN is typically 20 to 30% too narrow, by our tests."], "caution": "Some of these results are doubtful; see the notes after them.", "structure": {"cell": {"a": 6.495, "b": 6.512, "c": 11.329, "alpha": 88.33, "beta": 86.12, "gamma": 61.37}, "sites": [["Sr", "1a", 0, 0, 0], ["Sr", "1a", 0.0033, 0.813, 0.4759], ["Sr", "1a", 0.4132, 0.9532, 0.6879], ["Sr", "1a", 0.4126, 0.4544, 0.1946], ["H", "1a", 0.925, 0.6468, 0.7259], ["H", "1a", 0.9633, 0.2597, 0.2273], ["H", "1a", 0.8685, 0.2076, 0.7617], ["H", "1a", 0.8976, 0.7481, 0.2353], ["H", "1a", 0.9232, 0.9395, 0.7349], ["H", "1a", 0.9198, 1.0316, 0.233], ["B", "1a", 0.3119, 0.3432, 0.9563], ["B", "1a", 0.353, 0.1617, 0.4163], ["B", "1a", 0.4028, 0.4138, 0.7477], ["B", "1a", 0.4158, 0.9181, 0.2393], ["B", "1a", 0.4949, 0.6029, 0.9089], ["B", "1a", 0.493, 0.4109, 0.5218], ["B", "1a", 0.5301, 0.9153, 0.0144], ["B", "1a", 0.5754, 0.7247, 0.4329], ["B", "1a", 0.8715, 0.5236, 0.9949], ["B", "1a", 0.9055, 0.3313, 0.4746], ["O", "1a", 0.0163, 0.7919, 0.2487], ["O", "1a", 0.0963, 0.3571, 0.0148], ["O", "1a", 0.1381, 0.1691, 0.4789], ["O", "1a", 0.3097, 0.3139, 0.8276], ["O", "1a", 0.3185, 0.5623, 0.9772], ["O", "1a", 0.3363, 0.1367, 0.2852], ["O", "1a", 0.3727, 0.372, 0.4266], ["O", "1a", 0.3987, 0.3584, 0.6333], ["O", "1a", 0.4004, 0.881, 0.1228], ["O", "1a", 0.4413, 0.8475, 0.9156], ["O", "1a", 0.441, 0.6571, 0.5192], ["O", "1a", 0.497, 0.5499, 0.7811], ["O", "1a", 0.5033, 0.7252, 0.3109], ["O", "1a", 0.5109, 0.1457, 0.0079], ["O", "1a", 0.5511, 0.9525, 0.4603], ["O", "1a", 0.7306, 0.4449, 0.9512], ["O", "1a", 0.7499, 0.2541, 0.5118], ["O", "1a", 0.7867, 0.7529, 0.0234], ["O", "1a", 0.8305, 0.5535, 0.4344], ["O", "1a", 0.8507, 0.2111, 0.2076], ["O", "1a", 0.8512, 0.7934, 0.6846], ["O", "1a", 0.9887, 0.0471, 0.7706]], "relaxed_in": "r²SCAN", "starting_structure": "a measured one from the Crystallography Open Database"}, "values": {"stable_charges": null, "transition_levels": null, "formation_energy_with_fermi_level_at_valence_band_top_eV": null, "formation_energy_with_fermi_level_in_mid_gap_eV": null}, "ground_state": {"method": "r²SCAN", "program": "our DFT code", "energy_above_hull_meV_per_atom": 0, "magnetic_order": "none"}, "notes_on_the_results": {"notes": ["Charges from +4 to −2 were calculated, in a supercell of 126 atoms whose images lie 11.2 Å apart. There, at one mean-value k-point, away from Γ, VASP relaxed 57 defect structures with PBEsol, and then, with r²SCAN, the best at each charge that the defect held. A relaxation stops, often at its first step in the second functional, once it is predicted to gain under 4 meV more in the first or 8 meV in the second, and that gain is counted. One that runs out of steps may have up to 50 meV left. The size correction (after Kumagai and Oba) uses a static permittivity of 6.6 to 8.7 by axis. Of three sites it is on the one that is lowest at a charge of −2, by 0.03 and 0.24 eV in PBEsol. Its other charges were started only there, and on another site its levels may differ. Of the four sites that Sr has, only three were calculated.", "The band edges are HSE06's, by our DFT code, 7.0 eV apart. Aligned by the mean electrostatic potential, HSE06's valence-band top lies 0.86 eV below r²SCAN's, and its conduction-band bottom 0.36 eV above r²SCAN's, whose gap is 5.73 eV with the supercell's settings. Unless it is said below, a deep level stays put while those edges move, so its depth changes by that edge's shift.", "The defect's levels aren't settled, since at a charge of 0 and −1 a run didn't finish or didn't settle.", "The study goes on without counting those runs of the defect, so none of the numbers below is settled. As the Fermi level rises through the gap, the defect's charge goes from +1 to 0, then −2. (+1/0) lies 0.85 eV above the valence-band top and 6.11 eV below the conduction-band bottom. (0/−2) lies 2.00 eV above the valence-band top and 4.95 eV below the conduction-band bottom. It takes more than one electron at once (negative U), and there the charge −1 lies 0.23 eV higher.", "At a charge of −2, one H atom nearby moves 1.2 Å towards the site, and then has 1 O at 0.98 Å, while one other H atom moves 1.0 Å towards the site. At a charge of 0, one H atom nearby moves 3.1 Å, into the empty site, and then has 1 O at 1.02 Å, and two O have formed a bond of 1.45 Å. At a charge of +1, with one unpaired electron and 59% of the atoms' spin on two O, one H atom nearby moves 3.1 Å, into the empty site, and then has 1 O at 1.02 Å, and two O have formed a bond of 1.45 Å.", "Formation energy, not settled: 0.79 eV with the Fermi level in mid-gap (2.89 eV at the valence-band top and −6.17 eV at the conduction-band bottom), under the conditions of growth that favour the defect most, with a chemical potential, counted from the element at 0 K, of −6.32 eV for Sr, in equilibrium with O₂ gas at 1000 K and 1 bar, solid SrB₃O₄(OH)₃ (structure by analogy) and solid Sr₂B₈O₁₃(OH)₂ (structure by analogy). Under the conditions that favour it least, it costs 1.00 eV more. Where the energy is below zero, the defect would form until it had moved the Fermi level.", "At a charge of 0 the defect can capture an electron from the conduction-band bottom, which frees 4.72 eV. Its luminescence isn't settled, since its level (0/−1) turns on whether one of its orbitals moves with a band edge, which is in doubt, so these numbers are only for information. The atoms then rearrange, by 10.4 amu^½ Å in mass-weighted distance, and give 4.60 eV to phonons, so the emission peaks at 0.12 eV. Of that relaxation, 0.36 eV is the correction for the cell's size, mostly for the ions' polarisation beyond it. The motion and its forces are only those within the cell. An atom moves by 1.5 Å or more, so that distance is too long if a like site lies nearer. By the forces that set off that motion, the phonons' mean energy is 74 meV, and so the Huang–Rhys factor is 62. That makes the band 1.38 eV wide at half its height in the cold, and 1.46 eV at 300 K. The two states' parabolas cross 0.00 eV up, which is the classical barrier to capture without light. Any error in HSE06's gap passes into these energies. This capture is at the level (0/−1), 2.23 eV above the valence-band top and 4.72 eV below the conduction-band bottom. That isn't among the levels above, since the state at a charge of −1 misses being stable by 0.23 eV where it comes nearest. In that state, with one unpaired electron and 41% of the atoms' spin on two O, one H atom nearby moves 1.4 Å towards the site, and then has 1 O at 0.97 Å, while 2 other H atoms move 0.8 to 1.2 Å towards the site.", "At a charge of +4, +3, +2, +1, 0 and −1 at least one starting structure didn't settle, or rearranged the whole cell, and is left out. At a charge of 0 or above, the vacancy's holes can bond the anions around it in many ways. So further starting structures brought those anions together, or moved one towards the empty site. The most promising new structures, if any, were also relaxed in r²SCAN, and count where it finds them clearly lower. A still lower one isn't ruled out. Not every starting structure settled in the search for a distortion that traps a hole at a charge of −2, so a lower state at a charge of −1 may have been missed.", "These further numbers aren't settled. At a charge of −1 the search for a trapped hole found one that is bound by 2.84 eV, but without the hole that structure relaxes in PBEsol to 0.12 eV below the counted one at −2. The distortion that traps the hole costs 1.90 eV, so that its light would peak at 2.22 eV.", "Another form of this crystal is 4 meV per atom lower, so this one may be unstable to a distortion that this supercell can't hold."], "on_the_method": {"known_error": "This sort of defect wasn't checked systematically, but donors' levels deeper than 0.1 eV were 0.4 eV from measured ones on average, and anion vacancies' 0.6 eV; formation energies were 0.5 eV off for Schottky and Frenkel pairs, nearly all in halides, and a like calculation of neutral oxygen vacancies was 0.8 eV off."}}, "run_times": {"this_property": ["Our DFT code, r²SCAN single point (42 atoms, 24 k-points): 6 s on 16 vCPUs (AMD EPYC).", "Our DFT code, HSE06 single point with band energies (42 atoms, 18 k-points, bands at 2 k-points): 2.1 min on 16 vCPUs (AMD EPYC).", "Our DFT code, r²SCAN single point with band energies (42 atoms, 60 k-points, bands at 4 k-points): 10 s on 16 vCPUs (AMD EPYC).", "Our DFT code, r²SCAN DFPT Γ-point phonons, permittivity and Born charges with their ground state (42 atoms, 24 k-points, further k-points of its own for the field's response): 2.0 min on 16 vCPUs (AMD EPYC).", "pydefect, finite-size charge corrections, 30 runs: 2 to 8 s each on 4 vCPUs, summing to 91 s.", "Its runs, timed or not, include those on the perfect crystal, and any on an element, but not those behind its hull of competing phases."]}}